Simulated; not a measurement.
{"formula": "Fe2CoGe", "space_group": "F-43m", "property": "dilute substitutional solute", "of": {"solute": "Ru"}, "method": {"name": "r²SCAN supercell, relaxed in a fixed cell and corrected for its strain", "program": "dft", "known_error": "In pure non-magnetic metals, plain r²SCAN missed 22 measured heats of solution by 0.13 eV on average and up to 0.5, 32 changes of volume by 0.6 Å³ and up to 3.8, with transition metals' the worst, and 18 bindings with a vacancy by 0.07 eV and up to 0.2, and all three heats at saturation were 0.3 to 0.7 eV too high; no compound was checked; no magnet was checked in this functional."}, "notes": ["One atom of Ru took the place of one of Fe or Co or Ge in a ferromagnetic supercell of 64 atoms that repeats every 9.9 Å, and the atoms were relaxed in the fixed cell. Each of four unlike sites was calculated.", "An element's sites are numbered in the order in which the structure lists them.", "The remaining notes are on the crystal's structure and ground state.", "r²SCAN puts the magnetic metals Cr, Fe and Co too low in energy beside many of their compounds, so one that has been made can seem unstable, most of all where that element is among its competing phases.", "r²SCAN can give a metal moments that are too large, or that the real one lacks, and can choose the wrong order."], "values": {"replaces": "Fe", "site": ["Fe", "4a", 0, 0, 0], "heat_of_solution_from_its_element_eV": -0.51, "chemical_potential_of_the_replaced_atom_for_that_heat_from_its_element_eV": -0.1, "heat_of_solution_at_saturation_eV": 0.27, "change_of_volume_Å3_per_solute_atom": 3.8, "solute_moment_μB": 0.1}, "structure": {"cell": {"a": 5.692}, "sites": [["Fe", "4a", 0, 0, 0], ["Fe", "4c", 0.25, 0.25, 0.25], ["Co", "4b", 0.5, 0.5, 0.5], ["Ge", "4d", 0.75, 0.75, 0.75]], "relaxed_in": "r²SCAN", "starting_structure": "a calculated one from the Materials Cloud three-dimensional crystals database, as copied in the data set Massive Atomic Diversity"}, "ground_state": {"method": "r²SCAN", "program": "dft", "energy_above_hull_meV_per_atom": 47, "magnetic_order": "ferromagnetic"}, "notes_on_the_results": {"notes": ["Its heat of solution on Fe1 is −0.51 eV, counted from hcp Ru (space group P6_3/mmc), so dissolving it gives off heat. By these energies the host lies above a mixture of other phases, and so can't grow in equilibrium. The conditions that those would set stand in for its growth, and of them the one that favours the solute most is taken, with a chemical potential, counted from the element at 0 K, of −0.10 eV for Fe, in equilibrium with elemental Ge and solid Fe₃Ge from the Materials Project. The heat would be −0.31 eV on Co, 0.69 eV on Ge and 0.72 eV on Fe2, in the growth that favours each. At saturation the heat on Fe1 is 0.27 eV, with chemical potentials, counted from the elements at 0 K, of −0.77 eV for Ru and −0.09 eV for Fe, in equilibrium with solid Fe₃Ge from the Materials Project, solid Co₂FeGe from the Materials Project, solid Fe₉Co₇ from the Materials Project and solid Ru₂Ge₃ from the Materials Project. The higher the heat at saturation, the less dissolves. The host lies 47 meV per atom above its competing phases of other formulas, and is taken as level with them for the chemical potentials, which is a convention: setting them by the host and some of those phases could move a heat by many times that much.", "With the Ru on Fe1, relaxing moves the nearest atoms: 4 Fe by 0.07 Å outwards; 4 Ge by 0.04 Å outwards; 6 Co by under 0.01 Å. The Ru stays on the site, and as nearest neighbours has 4 Ge at 2.50 Å, 4 Fe at 2.53 Å and 6 Co at 2.84 Å. By the cell's stress and the host's bulk modulus, each atom of Ru would swell the crystal by 3.8 Å³, or 33% of a mean atom's volume. The Ru has a moment of 0.14 μB, along the host's. It changes the crystal's net moment by −2.02 μB.", "On Co the Ru would change the volume by +5.1 Å³, has a moment of 0.25 μB along the host's, and has 4 Ge at 2.51 Å and 10 Fe at 2.53 to 2.85 Å. On Ge it would change the volume by +4.0 Å³, has a moment of 1.22 μB along the host's, and has 10 Fe at 2.46 to 2.85 Å and 4 Co at 2.50 Å. On Fe2 it would change the volume by +4.6 Å³, has a moment of 1.38 μB along the host's, and has 4 Fe at 2.49 Å, 4 Co at 2.51 Å and 6 Ge at 2.86 Å.", "No site between the atoms was calculated. Each cell was relaxed again after the Ru had been pushed 0.3 Å off its place, so that no symmetry could hold it. That gained no more than 0.02 eV. A lower form may still have been missed. Zero-point motion and the entropy of vibrations are left out."]}, "run_times": {"this_property": ["Choice of a supercell: 3 s on 16 vCPUs (AMD EPYC).", "r²SCAN single point (4 atoms, 3,456 k-points, spin-polarised): 16 s on 4 vCPUs (AMD EPYC).", "r²SCAN single point, 2 runs (4 atoms, 3,456 k-points, spin-polarised): 17 s each on 4 vCPUs (AMD EPYC).", "r²SCAN single point, 12 runs (64 atoms, spin-polarised): from 39 s (3×3×3 k-mesh) to 3.4 min (6×6×6 k-mesh) on 16 vCPUs (AMD EPYC), summing to 18 min.", "r²SCAN relaxation in a fixed cell, 12 runs (64 atoms, 3×3×3 k-mesh, spin-polarised): from 44 s (4 steps) to 5.0 min (5 steps) on 16 vCPUs (AMD EPYC), summing to 25 min.", "Together these used 11 vCPU-hours.", "Its runs, timed or not, include those on the perfect crystal, but not any shared ones behind its elements' energies and its competing phases."]}}